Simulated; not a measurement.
{"title": "On bare monoclinic HfO₂(-111), Al(C₂H₅)₃ converts the oxide: one Hf atom leaves with C₂H₅ ligands, and the rest of the reagent stays", "sort": "conversion", "process": "A model of a step in thermal atomic layer etching. Materials and reagents are varied systematically, so this pair needn't be a known or workable etch.", "surface": "bare monoclinic HfO₂(-111). The reacting atom is one of the top Hf atoms, chosen for its low coordination. It starts with 6 O as neighbours.", "notation": "Each energy is that of its equation's right side less the left, so it's negative where energy is released. What isn't in square brackets is a gas.", "series": [{"series": "On oxides, Al(C₂H₅)₃ converts the oxide: a metal atom leaves with C₂H₅ ligands, and the rest of the reagent stays", "what_changes": "the surface", "here": "bare monoclinic HfO₂(-111)"}], "method": {"slab": "The slab was cut from the bulk crystal, with 3 trilayers, of which the lowest is held. Its back is bare and relaxed. For this record DFT relaxed all but the 36 held atoms of the slab's 108 (Hf₃₆O₇₂), in a periodic cell of 11.87 by 12.09 Å at 114° (1.31 nm²) that is 27.5 Å high.", "dft": "Plane-wave PAW DFT in our DFT code, with a cutoff of 570 eV (around which the plane waves fade out), the Γ point alone, Gaussian smearing of 0.02 eV and a dipole correction. Each gas is one molecule in a box, at the same cutoff. Structures were converged on r²SCAN+rVV10's own forces, to 0.03 eV/Å unless a doubt says otherwise, by our optimiser, in which a learned potential only chooses the next point. Each energy is then a single point with a search for lower electronic states, magnetic ones included. The values in HSE06-D3(BJ), rev-vdW-DF2, RPBE and ωB97M-V are such single points on r²SCAN+rVV10's structures, and not those methods' own minima or saddles. RPBE has no dispersion term, so can put a state that dispersion binds, as it does a large adsorbed molecule, far too high.", "search": "Each changed surface was searched with the potential PET-MAD-S 1.6, learned from r²SCAN without spin, with D3(BJ) added, in 528 relaxations from random starts, short hot dynamics, ligands placed anew and hops of anions. Only forms in which every ligand is whole and bonded to some metal atom or the new centre, and no other metal atom has moved by over 1.6 Å, were counted. Those counts include a deeper search, from new starts and with more moves of anions, for the surface with 2 Al in place of its Hf atom, and 2 C₂H₅ adsorbed. Molecules' shapes and spins were searched with the learned potential OrbMol-v2. DFT relaxed the lowest one or few of each, and its own lowest is given. A lower form may exist."}, "known_errors": ["This sort of step hasn't been checked against measurements on surfaces.", "A search with twice the effort and another seed led DFT to a form of one of the changed surfaces over 0.1 eV lower in 11 of 46 repeated cases (by up to 1.33 eV). Those repeats were made without any deeper search. On halides, slabs with 1.5 to 2.1 times the atoms changed 12 cases' energies by 0.076 eV on average (2.1% of their mean size), and by at most 0.22. VASP, on the same structures and where it found the same total moments, changed 26 cases' energies by 0.035 eV on average (1.3% of their mean size), and by at most 0.18. A finer k-mesh changed 24 cases' energies by 0.007 eV on average (0.2% of their mean size), and by at most 0.08.", "With two or more ligands on the atom, one search alone can miss a far lower form. ", "Molecules and crystals passed our check of the changes between like cases, against measured or tabulated enthalpies, which include the vibrations that these energies lack. r²SCAN+rVV10's mean errors, with their shares of the enthalpies' mean size, were 0.17 eV (5%) for 19 sublimations of halides, 0.10 eV (9%) for 13 gaseous dimers and adducts, 0.31 eV (33%) for 9 gas reactions that each exchange two to four F for Cl (half of it from InF₃ alone) and 0.33 eV (35%) for 4 reactions that form gaseous acetylacetonates. In the first two groups its values mostly lie above the enthalpies. On r²SCAN+rVV10's structures the four shares were 4, 8, 50 and 52% in HSE06-D3(BJ); 11, 10, 39 and 46% in rev-vdW-DF2; 43, 42, 41 and 53% in RPBE; 4, 5, 35 and 24% in ωB97M-V.", "Energies are electronic ones, extrapolated to no smearing, with no zero-point, thermal or entropy terms and no spin–orbit coupling. They hold for this slab and coverage, and the slab's size wasn't varied for this case.", "These are differences between minima. No barrier was calculated, nor any decomposition of the ligands, and each gas is the one written molecule, though some would condense or form larger ones.", "A conversion counts from the free reagent and the bare surface, so it includes the binding of all that stays. The merely adsorbed reagent may lie far lower, so a negative value doesn't show that the oxide is etched."], "values": [{"quantity": "energy of the conversion", "definition": "[the starting surface] + 2 Al(C₂H₅)₃ → [the surface with 2 Al in place of its Hf atom, and 2 C₂H₅ adsorbed] + Hf(C₂H₅)₄", "eV": {"r²SCAN+rVV10": -0.88, "HSE06-D3(BJ)": -0.93, "rev-vdW-DF2": -0.38, "RPBE": 0.85, "ωB97M-V": -0.74}, "agreement": "The 4 methods with dispersion agree on the sign, and span 0.55 eV, or 63% of r²SCAN+rVV10's value. RPBE, without dispersion, has the opposite sign to r²SCAN+rVV10."}], "notes": ["In the search for the surface with 2 Al in place of its Hf atom, and 2 C₂H₅ adsorbed, the learned potential met a form 0.33 eV below its own lowest, in which a ligand broke up or bonded to another atom than a metal's, and which DFT didn't calculate. That form was passed over, so the state may be metastable."], "states": {"about": "All of these are r²SCAN+rVV10's, unless a key names another method. An atom's number is its place in the cell, and a bonded neighbour is any atom within about 1.3 times the sum of the covalent radii. A slab's gap and edges are those of the whole thin slab at its k-points, surface states and underside included, so they aren't the material's own. Where a molecule has no bound empty level, its LUMO is a state of its box. The dipole is the whole cell's, and is positive where its positive end is on top. Numbers differ from state to state. Positions are those of the reacting atom, its ligands and their bonded neighbours, or of the atoms around a vacancy, with the vacuum along +z.", "each": [{"state": "the starting surface", "formula": "Hf₃₆O₇₂", "bonded_neighbours_Å": {"Hf99": "O106 1.97, O75 1.99, O96 2.11, O78 2.24, O102 2.26, O105 2.26"}, "bonds_that_tie_it_to_the_surface_Å": {"Hf99": [1.97, 1.99, 2.11, 2.24, 2.26, 2.26]}, "bader_charges_e": {"Hf99": 2.69}, "gap_eV": {"r²SCAN+rVV10": 4.56, "HSE06-D3(BJ)": 5.67}, "band_edges_from_the_vacuum_eV": {"r²SCAN+rVV10": {"highest_filled": -6.86, "lowest_empty": -2.3}, "HSE06-D3(BJ)": {"highest_filled": -7.54, "lowest_empty": -1.87}}, "dipole_e_Å": 0.0, "positions_Å": "O75 -0.26 2.71 12.28; O78 -3.05 3.57 12.62; O96 0.09 5.15 13.83; Hf99 -1.19 3.47 13.87; O102 -2.40 1.60 14.22; O105 -2.34 5.36 14.33; O106 0.33 2.60 14.77"}, {"state": "Al(C₂H₅)₃", "formula": "AlC₆H₁₅", "bonded_neighbours_Å": {"Al1": "C9 1.96, C2 1.96, C16 1.96"}, "bader_charges_e": {"Al1": 2.32, "C16": -0.7}}, {"state": "the surface with 2 Al in place of its Hf atom, and 2 C₂H₅ adsorbed", "formula": "Al₂Hf₃₅C₄H₁₀O₇₂", "other_starts_relaxed_by_dft_lie_higher_by_eV": [0.15, 0.2, 0.25, 0.44], "bonded_neighbours_Å": {"Al108": "O105 1.72, O75 1.74, O101 1.76, O78 1.81", "Al109": "O105 1.74, O96 1.80, O104 1.87, C110 1.95"}, "bonds_that_tie_it_to_the_surface_Å": {"Al108": [1.72, 1.74, 1.76, 1.81], "Al109": [1.74, 1.8, 1.87]}, "ligands'_bonds_to_metal_atoms_Å": ["C₂H₅: C110–Al109 1.95", "C₂H₅: C117–Hf89 2.26"], "bader_charges_e": {"Al108": 2.57, "Al109": 2.5, "C110": -0.68, "C117": -0.43, "sum over the ligands": -1.33}, "gap_eV": {"r²SCAN+rVV10": 3.29, "HSE06-D3(BJ)": 4.25}, "band_edges_from_the_vacuum_eV": {"r²SCAN+rVV10": {"highest_filled": -5.9, "lowest_empty": -2.61}, "HSE06-D3(BJ)": {"highest_filled": -6.45, "lowest_empty": -2.2}}, "dipole_e_Å": -0.18, "positions_Å": "O75 -0.27 2.41 12.28; O78 -2.91 3.51 12.78; Hf89 -4.30 2.04 13.57; O96 0.44 5.88 14.58; O101 -2.30 1.38 14.14; O104 -2.11 5.57 14.39; O105 -0.30 3.28 14.71; Al108 -1.44 2.78 13.53; Al109 -0.74 4.81 15.40; C110 -1.01 5.20 17.29; C111 -1.49 6.65 17.48; H112 -1.74 4.51 17.74; H113 -0.08 5.04 17.85; H114 -1.61 6.92 18.53; H115 -2.45 6.81 16.98; H116 -0.78 7.37 17.05; C117 -4.42 2.65 15.75; C118 -5.76 3.17 16.25; H119 -4.13 1.75 16.31; H120 -3.63 3.38 16.01; H121 -6.55 2.41 16.14; H122 -5.77 3.44 17.31; H123 -6.06 4.09 15.73"}, {"state": "Hf(C₂H₅)₄", "formula": "HfC₈H₂₀", "bonded_neighbours_Å": {"Hf1": "C2 2.20, C16 2.20, C9 2.20, C23 2.20"}, "bader_charges_e": {"Hf1": 2.21, "C2": -0.47, "C9": -0.46, "C16": -0.47, "C23": -0.46}, "homo_lumo_gap_eV": {"r²SCAN+rVV10": 4.54, "HSE06-D3(BJ)": 5.45}, "positions_Å": "Hf1 8.77 9.56 8.52; C2 7.41 8.46 7.19; C3 7.08 7.02 7.62; H4 6.49 9.05 7.12; H5 7.85 8.46 6.18; H6 6.63 6.99 8.62; H7 6.38 6.53 6.95; H8 7.97 6.39 7.67; C9 9.99 8.08 9.60; C10 10.92 7.49 8.52; H11 9.34 7.30 10.01; H12 10.58 8.47 10.44; H13 11.67 8.21 8.19; H14 10.37 7.18 7.63; H15 11.46 6.60 8.87; C16 7.58 10.82 9.86; C17 7.37 12.27 9.39; H18 8.05 10.80 10.85; H19 6.60 10.33 9.99; H20 6.89 12.31 8.40; H21 8.32 12.80 9.30; H22 6.74 12.85 10.07; C23 10.14 10.88 7.40; C24 11.13 11.39 8.46; H25 9.58 11.72 6.98; H26 10.67 10.40 6.57; H27 10.62 11.81 9.34; H28 11.79 12.18 8.09; H29 11.78 10.59 8.83"}]}, "run_times": ["r²SCAN+rVV10 relaxation in our DFT code, with the learned potential PET-MAD choosing the steps, 6 runs (108 to 123 atoms): 40 to 327 s each on 16 vCPUs (AMD EPYC, Intel Xeon).", "r²SCAN+rVV10 single point in our DFT code, with a search for lower electronic states, 6 runs (108 to 123 atoms): 88 to 349 s each on 16 vCPUs (AMD EPYC, AMD EPYC 9755, Intel Xeon).", "search for low forms with the learned potential PET-MAD and D3(BJ), 3 runs (111 to 123 atoms): 1,664 to 2,672 s each on 16 vCPUs (Intel Xeon).", "search for low forms with the learned potential PET-MAD and D3(BJ), 2 runs (108 to 111 atoms): 1,807 to 2,414 s each on 32 vCPUs (AMD EPYC).", "rev-vdW-DF2 single point in our DFT code, with a search for lower electronic states, 2 runs (108 to 123 atoms): 42 to 147 s each on 16 vCPUs (AMD EPYC, Intel Xeon).", "RPBE single point in our DFT code, with a search for lower electronic states, 2 runs (108 to 123 atoms): 43 to 66 s each on 16 vCPUs (AMD EPYC).", "HSE06-D3(BJ) single point in our DFT code, with a search for lower electronic states (108 atoms): 19 s on one H200.", "ωB97M-V single point in our DFT code, with a search for lower electronic states (108 atoms): 45 s on one H200.", "search for a molecule's low forms with the learned potential OrbMol-v2, 2 runs (22 to 29 atoms): 86 to 101 s each on 8 vCPUs (AMD EPYC, Intel Xeon).", "r²SCAN+rVV10 relaxation of a molecule in our DFT code, with the learned potential OrbMol-v2 choosing the steps, 2 runs (22 to 29 atoms): 56 to 72 s each on 16 vCPUs (AMD EPYC).", "r²SCAN+rVV10 single point of a molecule in our DFT code, with a search for lower electronic states (22 atoms): 109 s on 8 vCPUs (AMD EPYC).", "rev-vdW-DF2 single point of a molecule in our DFT code, with a search for lower electronic states (22 atoms): 58 s on 8 vCPUs (AMD EPYC).", "RPBE single point of a molecule in our DFT code, with a search for lower electronic states (22 atoms): 29 s on 8 vCPUs (AMD EPYC).", "HSE06-D3(BJ) single point of a molecule in our DFT code, with a search for lower electronic states, 2 runs (22 to 29 atoms): 9 to 11 s each on one H200.", "ωB97M-V single point of a molecule in our DFT code, with a search for lower electronic states, 2 runs (22 to 29 atoms): 26 to 29 s each on one H200.", "HSE06-D3(BJ) single point in our DFT code, with a search for lower electronic states (123 atoms): 663 s on 16 vCPUs (AMD EPYC).", "ωB97M-V single point in our DFT code, with a search for lower electronic states (123 atoms): 2,410 s on 16 vCPUs (AMD EPYC).", "r²SCAN+rVV10 single point of a molecule in our DFT code, with a search for lower electronic states (29 atoms): 72 s on 16 vCPUs (AMD EPYC).", "rev-vdW-DF2 single point of a molecule in our DFT code, with a search for lower electronic states (29 atoms): 36 s on 16 vCPUs (AMD EPYC).", "RPBE single point of a molecule in our DFT code, with a search for lower electronic states (29 atoms): 25 s on 16 vCPUs (AMD EPYC)."]}